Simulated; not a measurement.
{"formula": "ZnAl2Se3S", "space_group": "P1", "property": "surface energy and band edges", "of": {"face": "(1 -1 0)", "terminations": ["ZnAlSeS, with AlSe2 at 1.92 Å beneath it as cut", "AlSe2, with ZnAlSeS at 1.92 Å beneath it as cut"]}, "method": {"name": "r²SCAN on a slab", "program": "dft"}, "notes": ["The cut breaks 4.8 Al–Se (2.40 Å) and 2.4 Zn–Se (2.46 Å) bonds per nm², for the two new faces together.", "The slab's two sides differ, so its energy and stress are their means, and any pair of numbers is in the order of the terminations.", "The slab is bare and stoichiometric. A learned potential (PET-OMat) chose its cut.", "The remaining notes are on the crystal's structure and ground state.", "The gap in r²SCAN is typically 20 to 30% too narrow, by our tests."], "caution": "Some of these results are doubtful; see the notes after them.", "structure": {"cell": {"a": 5.504, "b": 5.517, "c": 6.625, "alpha": 114.62, "beta": 113.78, "gamma": 90.62}, "sites": [["Zn", "1a", 0, 0, 0], ["Al", "1a", 0.5109, 0.5101, 0.9999], ["Al", "1a", 0.7537, 0.2659, 0.5098], ["Se", "1a", 0.1349, 0.1237, 0.7368], ["Se", "1a", 0.3843, 0.8765, 0.2668], ["Se", "1a", 0.8911, 0.4033, 0.2669], ["S", "1a", 0.63, 0.6201, 0.7523]], "relaxed_in": "r²SCAN", "starting_structure": "a calculated one from the Open Quantum Materials Database", "slab": {"atoms": 42, "thickness_A": 23.5, "surface_cell": {"a": 6.63, "b": 6.64, "gamma": 108.5}}}, "values": {"mean_surface_energy_J_per_m2": null, "ionisation_energy_eV": null, "electron_affinity_eV": null}, "ground_state": {"method": "r²SCAN", "program": "dft", "energy_above_hull_meV_per_atom": 6, "magnetic_order": "none"}, "notes_on_the_results": {"notes": ["As cut, the slab has an electric field inside, from a polar cut or from charge that passes between its sides, and it wasn't relaxed. Another termination of this face needn't have one. Such a field tilts a slab's levels, and makes its energy depend on its thickness. So its figures are unreliable, and none is given as a value."], "on_the_method": {"known_error": "None applies, since it gives no value."}}, "run_times": {"this_property": ["The learned potential PET-OMat, first guess at the structure, which DFT may not use (7 atoms): 6 s on 4 vCPUs (AMD EPYC).", "The learned potential PET-OMat, screening and relaxations of candidate slabs, 6 runs (at most 128 atoms): from 41 s (1 face) to 3.6 min (13 faces) on 16 vCPUs, summing to 8.9 min.", "r²SCAN single point, 25 runs: from 20 s (42 atoms, 6 k-points, cell with vacuum) to 2.1 min (35 atoms, 90 k-points, cell with vacuum) on 16 vCPUs (AMD EPYC), summing to 24 min.", "r²SCAN single point, 6 runs: from 10 s (7 atoms, 80 k-points) to 16 s (14 atoms, 40 k-points) on 4 vCPUs (AMD EPYC), summing to 75 s.", "r²SCAN relaxation in a fixed cell, 2 runs (6 k-points, cell with vacuum): 52 s (56 atoms, 8 steps) and 53 s (42 atoms, 11 steps) on 16 vCPUs (AMD EPYC).", "r²SCAN single point with band energies (56 atoms, 8 k-points, bands at 22 k-points, cell with vacuum): 99 s on 16 vCPUs (AMD EPYC).", "r²SCAN single point with band energies, 2 runs (7 atoms, bands at 1 k-point): 10 s (48 k-points) and 11 s (4×4×4 k-mesh) on 4 vCPUs (AMD EPYC).", "HSE06 single point (7 atoms, 4×4×4 k-mesh): 16 s on 16 vCPUs (AMD EPYC).", "HSE06 single point (42 atoms, 6 k-points, cell with vacuum): 1.9 min on 16 vCPUs (AMD EPYC).", "Together these used 10 vCPU-hours.", "These runs were for 8 cuts of its faces together."]}}